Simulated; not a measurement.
{"material": "amorphous Mg₀.₈Sc₀.₂O₀.₉₄N₀.₁ on InAs", "family": "amorphous insulators on silicon, germanium and other cubic channels", "design": {"channel": "InAs", "host": "Mg", "guest": "Sc", "share": 0.2, "nitrogen": 0.1}, "what": "one periodic stack of amorphous Mg₀.₈Sc₀.₂O₀.₉₄N₀.₁ and InAs(001), with two interfaces", "formula": "In48Mg76Sc19As40N11O100", "method": "A stack is periodic, with two abrupt interfaces on InAs(001), and has no native oxide, interlayer, hydrogen or fixed charge. Both of the channel's faces end in In. The insulator has just enough extra anions to take the electrons of the faces' cut bonds. The insulator was melted and quenched between the faces by the learned potential PET-MAD, with every mass set to 25 u, under restraints that keep the channel whole, its back bonds free of anions, the anions apart and the film unpolarised. Then r²SCAN relaxed it for up to about eight steps at one k-point, with the channel's inner planes held, and lined up the two sides by the potentials at their atoms. The insulator's edges are medians over 6 cells of the glass alone, which PET-MAD quenched and r²SCAN relaxed. They are from PBE0 with 1/ε∞ of exact exchange, in one snapshot of PET-MAD's zero-point and 300 K vibrations. The channel's edges are HSE06's at r²SCAN's lattice, with the valence edge raised as spin–orbit coupling raises r²SCAN's. The code is our DFT code, but for the channel's lattice and spin–orbit shift and the glass's ε∞, which are VASP's.", "check_against_measurements": {"summary": "This method failed its check, against internal photoemission from one group on 12 channels and photoemission from seven groups on silicon. Between channels, a change in the insulator's conduction edge over the channel's valence edge was 0.68 eV off (root mean square), where 0.5 was allowed and predicting no change gives 0.70. A change of insulator was 0.69 eV off for electrons, against 0.64, and 0.87 for holes, against 0.92. Without silica, both were about twice as far off as predicting no change. Against internal photoemission, the conduction edges of insulators other than silica lay 0.5 eV too low on silicon, on average, and 0.5 eV too high on germanium. Barriers for holes were 0.7 eV too high on average, and Al₂O₃'s and HfO₂'s on silicon 0.9 to 2.3 eV too high. Nine of the alloy channels weren't compared, SiGe among them. The channel's gap, which the barrier for electrons subtracts, is unchecked, as are the density, the permittivity and the bonds.", "properties": {}}, "caveats": ["The potential feels no long-range field, and it sets where the ions near the interface end up, and so the interface's dipole. Melting eight pairs again in r²SCAN moved their mean barriers by up to 0.7 eV, and the standard errors leave that out.", "A stack has a gap if r²SCAN gives it over 0.3 eV at its one k-point. The others are averaged in, and the mean is unsound if they are the majority.", "By our own rule, a cell is partly crystallised if its cations' strongest Bragg peak is over half a perfect crystal's. Glassy ones have 0.15 to 0.4 of it, and some lie between.", "The hybrid's gaps of these glasses can miss those of real films by about 2 eV either way. Silica's is 9.9 eV against a measured 8.9 (Afanas'ev and Stesmans, 2000)."], "this_stack": {"electron_barrier_ev": 3.02, "hole_barrier_ev": 1.449, "r2scan_gap_at_one_k_point_ev": 1.022}, "mean_of_all_stacks": {"electron_barrier_ev": 2.784, "hole_barrier_ev": 1.686, "percent_with_a_gap": 90.0}, "partly_crystallised": false, "strongest_bragg_peak_of_the_cations": 0.181, "mean_atom_of_the_channel_faces": {"bonds_to_insulator_anions": 2.125, "bonds_to_insulator_cations": 0.875, "bonds_along_the_face": 0.0, "share_with_under_four_bonds": 0.0}, "largest_force_left_ev_angstrom": 0.215, "quench_ps": 13.8, "structure_from_learned_potential": {"lattice_angstrom": [[12.219, 0.0, 0.0], [0.0, 12.219, 0.0], [0.0, 0.0, 34.766]], "sites_fractional": [["In", 0.018, 0.0299, 0.4264], ["In", 0.2912, 0.2755, 0.4356], ["In", 0.0247, 0.5322, 0.4448], ["In", 0.2477, 0.7818, 0.443], ["In", 0.5129, 0.9971, 0.4366], ["In", 0.715, 0.2639, 0.4525], ["In", 0.4954, 0.508, 0.4282], ["In", 0.7371, 0.7405, 0.443], ["As", 0.1265, 0.3784, 0.4004], ["As", 0.3837, 0.1228, 0.3936], ["As", 0.1245, 0.878, 0.3914], ["As", 0.3628, 0.6454, 0.3944], ["As", 0.6272, 0.3719, 0.3941], ["As", 0.8619, 0.146, 0.3982], ["As", 0.6398, 0.8742, 0.3948], ["As", 0.877, 0.625, 0.3985], ["In", 0.0013, 0.2547, 0.3526], ["In", 0.254, 0.0034, 0.3492], ["In", 0.9952, 0.7457, 0.3506], ["In", 0.2487, 0.5025, 0.3525], ["In", 0.5025, 0.2504, 0.3493], ["In", 0.7602, 0.0082, 0.3512], ["In", 0.5026, 0.7535, 0.3514], ["In", 0.7561, 0.5017, 0.3516], ["As", 0.125, 0.125, 0.3075], ["As", 0.375, 0.375, 0.3075], ["As", 0.125, 0.625, 0.3075], ["As", 0.375, 0.875, 0.3075], ["As", 0.625, 0.125, 0.3075], ["As", 0.875, 0.375, 0.3075], ["As", 0.625, 0.625, 0.3075], ["As", 0.875, 0.875, 0.3075], ["In", 0.0, 0.0, 0.2636], ["In", 0.25, 0.25, 0.2636], ["In", 0.0, 0.5, 0.2636], ["In", 0.25, 0.75, 0.2636], ["In", 0.5, 0.0, 0.2636], ["In", 0.75, 0.25, 0.2636], ["In", 0.5, 0.5, 0.2636], ["In", 0.75, 0.75, 0.2636], ["As", 0.125, 0.375, 0.2197], ["As", 0.375, 0.125, 0.2197], ["As", 0.125, 0.875, 0.2197], ["As", 0.375, 0.625, 0.2197], ["As", 0.625, 0.375, 0.2197], ["As", 0.875, 0.125, 0.2197], ["As", 0.625, 0.875, 0.2197], ["As", 0.875, 0.625, 0.2197], ["In", 0.0, 0.25, 0.1757], ["In", 0.25, 0.0, 0.1757], ["In", 0.0, 0.75, 0.1757], ["In", 0.25, 0.5, 0.1757], ["In", 0.5, 0.25, 0.1757], ["In", 0.75, 0.0, 0.1757], ["In", 0.5, 0.75, 0.1757], ["In", 0.75, 0.5, 0.1757], ["As", 0.125, 0.125, 0.1318], ["As", 0.375, 0.375, 0.1318], ["As", 0.125, 0.625, 0.1318], ["As", 0.375, 0.875, 0.1318], ["As", 0.625, 0.125, 0.1318], ["As", 0.875, 0.375, 0.1318], ["As", 0.625, 0.625, 0.1318], ["As", 0.875, 0.875, 0.1318], ["In", 0.0012, 0.9986, 0.0874], ["In", 0.2491, 0.2532, 0.0892], ["In", 0.0, 0.5075, 0.0868], ["In", 0.2524, 0.7446, 0.085], ["In", 0.5011, 0.9994, 0.0883], ["In", 0.7411, 0.2599, 0.0891], ["In", 0.5036, 0.4986, 0.0834], ["In", 0.746, 0.751, 0.0886], ["As", 0.1297, 0.3802, 0.044], ["As", 0.3905, 0.1408, 0.0456], ["As", 0.1183, 0.8727, 0.0383], ["As", 0.367, 0.6155, 0.0372], ["As", 0.6324, 0.3685, 0.0367], ["As", 0.8713, 0.135, 0.0488], ["As", 0.633, 0.8828, 0.0429], ["As", 0.864, 0.6259, 0.0397], ["In", 0.99, 0.2608, 0.0039], ["In", 0.2408, 0.037, 0.0104], ["In", 0.9383, 0.7908, 0.9979], ["In", 0.286, 0.4202, 0.993], ["In", 0.5086, 0.2291, 0.9854], ["In", 0.7419, 0.0376, 0.001], ["In", 0.5016, 0.7547, 0.0049], ["In", 0.7958, 0.4563, 0.9943], ["Mg", 0.1519, 0.3084, 0.7659], ["O", 0.1971, 0.8851, 0.6515], ["O", 0.8484, 0.1582, 0.8251], ["O", 0.9599, 0.0007, 0.7749], ["Mg", 0.1255, 0.2597, 0.5792], ["O", 0.0754, 0.1122, 0.8409], ["Mg", 0.3383, 0.828, 0.8571], ["Mg", 0.1393, 0.9217, 0.5961], ["O", 0.2685, 0.7485, 0.9045], ["O", 0.1769, 0.0258, 0.5522], ["O", 0.664, 0.3305, 0.7879], ["Mg", 0.9566, 0.0827, 0.6327], ["Mg", 0.2301, 0.7279, 0.6327], ["O", 0.6109, 0.1162, 0.471], ["Mg", 0.8934, 0.7965, 0.6075], ["Sc", 0.5222, 0.1513, 0.5214], ["Mg", 0.8277, 0.8015, 0.7029], ["Sc", 0.699, 0.7171, 0.5583], ["O", 0.4409, 0.9618, 0.7148], ["O", 0.9999, 0.3275, 0.787], ["N", 0.6409, 0.0935, 0.5571], ["O", 0.1044, 0.1323, 0.9904], ["N", 0.3276, 0.726, 0.8105], ["Sc", 0.2667, 0.0285, 0.5026], ["O", 0.9038, 0.9762, 0.876], ["Mg", 0.0755, 0.5468, 0.7798], ["O", 0.5636, 0.8056, 0.5303], ["Mg", 0.4241, 0.3164, 0.5918], ["O", 0.615, 0.7078, 0.6062], ["Mg", 0.5602, 0.9373, 0.9414], ["O", 0.239, 0.2606, 0.8104], ["N", 0.7855, 0.7103, 0.4986], ["Mg", 0.2399, 0.8225, 0.7748], ["Mg", 0.2361, 0.067, 0.8252], ["O", 0.4901, 0.3065, 0.5359], ["Mg", 0.7408, 0.1871, 0.6745], ["O", 0.7466, 0.6892, 0.8693], ["O", 0.8506, 0.8218, 0.8021], ["O", 0.0752, 0.1845, 0.7429], ["Mg", 0.1435, 0.2556, 0.8572], ["O", 0.4304, 0.3575, 0.7809], ["O", 0.7634, 0.2153, 0.8963], ["Mg", 0.1784, 0.6836, 0.8305], ["O", 0.441, 0.5566, 0.9165], ["N", 0.7797, 0.6375, 0.7037], ["Mg", 0.1357, 0.4763, 0.7006], ["O", 0.3358, 0.6546, 0.5143], ["Mg", 0.5324, 0.5715, 0.5986], ["Mg", 0.7097, 0.2248, 0.5925], ["Mg", 0.9302, 0.6432, 0.524], ["Mg", 0.6991, 0.8509, 0.7799], ["O", 0.8414, 0.205, 0.6303], ["Mg", 0.0589, 0.9442, 0.5134], ["Mg", 0.2765, 0.5341, 0.4805], ["O", 0.0351, 0.1146, 0.9184], ["O", 0.0548, 0.3378, 0.6872], ["O", 0.7731, 0.4047, 0.8564], ["O", 0.9027, 0.0042, 0.5093], ["O", 0.26, 0.9649, 0.8716], ["Mg", 0.7567, 0.4655, 0.6807], ["Mg", 0.5397, 0.9427, 0.5572], ["O", 0.0914, 0.8881, 0.9309], ["O", 0.4295, 0.8456, 0.9562], ["Mg", 0.798, 0.3732, 0.9131], ["Mg", 0.0346, 0.8831, 0.6654], ["O", 0.3999, 0.4744, 0.594], ["Mg", 0.114, 0.1786, 0.6841], ["O", 0.8403, 0.415, 0.729], ["O", 0.961, 0.4939, 0.4996], ["O", 0.1563, 0.6343, 0.4632], ["O", 0.3826, 0.675, 0.6244], ["Sc", 0.3168, 0.9861, 0.6711], ["O", 0.891, 0.4827, 0.6437], ["Mg", 0.082, 0.4388, 0.5362], ["O", 0.2151, 0.9773, 0.7764], ["O", 0.5566, 0.5527, 0.8317], ["O", 0.0087, 0.7932, 0.5248], ["O", 0.4934, 0.7753, 0.8684], ["O", 0.1952, 0.3431, 0.9448], ["Sc", 0.0815, 0.7197, 0.9159], ["O", 0.0222, 0.2823, 0.5334], ["Mg", 0.0862, 0.9926, 0.8829], ["Mg", 0.3472, 0.3241, 0.9145], ["N", 0.9095, 0.3612, 0.9618], ["Mg", 0.9319, 0.6118, 0.6791], ["Mg", 0.9793, 0.1563, 0.5041], ["O", 0.2764, 0.0421, 0.9507], ["Sc", 0.6101, 0.931, 0.6961], ["O", 0.5684, 0.193, 0.8469], ["Sc", 0.6037, 0.1472, 0.9073], ["Sc", 0.4116, 0.2509, 0.823], ["Mg", 0.6436, 0.8361, 0.8689], ["Mg", 0.2762, 0.428, 0.8118], ["Mg", 0.293, 0.5477, 0.5605], ["Sc", 0.9245, 0.1665, 0.8816], ["O", 0.7085, 0.4062, 0.4885], ["Mg", 0.9931, 0.1594, 0.7937], ["O", 0.2852, 0.7505, 0.7269], ["O", 0.0437, 0.7209, 0.8617], ["O", 0.0021, 0.3311, 0.876], ["O", 0.6616, 0.0523, 0.6588], ["O", 0.1064, 0.7288, 0.779], ["O", 0.5199, 0.0063, 0.8902], ["Mg", 0.9846, 0.8346, 0.771], ["O", 0.0059, 0.7096, 0.6407], ["Sc", 0.4697, 0.7383, 0.4941], ["Mg", 0.035, 0.5471, 0.8623], ["O", 0.5402, 0.9278, 0.6123], ["Sc", 0.7144, 0.2604, 0.836], ["Mg", 0.5375, 0.037, 0.8336], ["O", 0.6936, 0.8512, 0.9221], ["Mg", 0.8499, 0.8929, 0.9221], ["Mg", 0.7046, 0.9323, 0.6156], ["O", 0.0559, 0.4085, 0.5953], ["O", 0.9907, 0.8142, 0.7148], ["Mg", 0.028, 0.0136, 0.9626], ["Mg", 0.3079, 0.0938, 0.5794], ["O", 0.4018, 0.0859, 0.8053], ["N", 0.226, 0.4657, 0.7526], ["O", 0.4124, 0.8677, 0.4608], ["Mg", 0.7307, 0.5522, 0.8348], ["Mg", 0.9188, 0.3928, 0.8281], ["Sc", 0.5636, 0.4643, 0.7833], ["Mg", 0.3463, 0.0464, 0.752], ["Mg", 0.6249, 0.3944, 0.5381], ["O", 0.2075, 0.7891, 0.5795], ["Mg", 0.8923, 0.7101, 0.8392], ["Mg", 0.0501, 0.4068, 0.931], ["O", 0.7767, 0.8622, 0.5703], ["O", 0.2025, 0.8731, 0.4924], ["N", 0.8631, 0.6322, 0.5778], ["O", 0.2602, 0.1963, 0.8889], ["O", 0.412, 0.416, 0.6766], ["Mg", 0.6907, 0.5642, 0.4959], ["Mg", 0.1223, 0.704, 0.7175], ["O", 0.242, 0.086, 0.7063], ["Mg", 0.4425, 0.7963, 0.7262], ["O", 0.0739, 0.1909, 0.627], ["O", 0.1169, 0.5938, 0.5573], ["Sc", 0.847, 0.5566, 0.7546], ["Mg", 0.8632, 0.3561, 0.5208], ["Mg", 0.7318, 0.3023, 0.7403], ["Sc", 0.4336, 0.7129, 0.9189], ["O", 0.8273, 0.1838, 0.7238], ["Mg", 0.1068, 0.0308, 0.7382], ["Mg", 0.6172, 0.6575, 0.7334], ["O", 0.9877, 0.9352, 0.6129], ["Mg", 0.3298, 0.3123, 0.5211], ["O", 0.5623, 0.7767, 0.7706], ["Mg", 0.2585, 0.8928, 0.9313], ["O", 0.8977, 0.739, 0.9393], ["Mg", 0.492, 0.7008, 0.8148], ["O", 0.237, 0.4382, 0.5221], ["Mg", 0.6877, 0.6921, 0.6557], ["Mg", 0.5551, 0.3741, 0.6571], ["Sc", 0.168, 0.7347, 0.5305], ["O", 0.6757, 0.9473, 0.826], ["O", 0.3703, 0.0739, 0.6291], ["Mg", 0.3804, 0.4238, 0.7302], ["O", 0.8305, 0.2144, 0.4929], ["O", 0.5743, 0.631, 0.4625], ["O", 0.7855, 0.8328, 0.6504], ["O", 0.7143, 0.5011, 0.9393], ["N", 0.9181, 0.557, 0.8147], ["Sc", 0.9707, 0.3316, 0.6362], ["N", 0.565, 0.7733, 0.6872], ["O", 0.1937, 0.5874, 0.6643], ["O", 0.6952, 0.5672, 0.776], ["O", 0.1598, 0.5253, 0.8297], ["O", 0.5825, 0.6724, 0.958], ["O", 0.7497, 0.9224, 0.7311], ["Sc", 0.7335, 0.6784, 0.928], ["Mg", 0.4955, 0.7834, 0.6318], ["N", 0.4338, 0.3813, 0.968], ["Mg", 0.3431, 0.5316, 0.6473], ["O", 0.5567, 0.2545, 0.6173], ["O", 0.6689, 0.3252, 0.6905], ["Mg", 0.8765, 0.0345, 0.7263], ["Mg", 0.1767, 0.1775, 0.9394], ["Mg", 0.3647, 0.0812, 0.9037], ["O", 0.7612, 0.359, 0.5667], ["O", 0.4092, 0.0343, 0.5368], ["O", 0.318, 0.1844, 0.4858], ["Mg", 0.4598, 0.5, 0.8685], ["O", 0.2868, 0.2487, 0.5719], ["O", 0.3702, 0.3805, 0.8585], ["O", 0.8832, 0.9478, 0.9745], ["Sc", 0.0074, 0.578, 0.6035], ["O", 0.0977, 0.0717, 0.4765], ["Mg", 0.545, 0.5078, 0.9555], ["Mg", 0.7588, 0.0817, 0.5153], ["O", 0.4718, 0.5626, 0.7475], ["O", 0.6278, 0.5532, 0.5489], ["Mg", 0.9522, 0.298, 0.731], ["Mg", 0.5323, 0.091, 0.6242], ["Mg", 0.3193, 0.6196, 0.7601], ["Sc", 0.8455, 0.9838, 0.8231], ["O", 0.0187, 0.574, 0.7253], ["O", 0.3713, 0.4184, 0.4566], ["O", 0.6478, 0.5032, 0.6368], ["Mg", 0.8585, 0.8549, 0.5227], ["N", 0.6175, 0.0901, 0.9646], ["O", 0.0625, 0.5594, 0.9169], ["Mg", 0.7699, 0.4992, 0.597], ["O", 0.4632, 0.2078, 0.9214], ["O", 0.0031, 0.0363, 0.688]]}, "structure_after_r2scan": {"lattice_angstrom": [[12.219, 0.0, 0.0], [0.0, 12.219, 0.0], [0.0, 0.0, 34.766]], "sites_fractional": [["In", 0.0092, 0.0206, 0.4266], ["In", 0.2881, 0.2594, 0.4388], ["In", 0.0051, 0.5123, 0.446], ["In", 0.2136, 0.7529, 0.4403], ["In", 0.5138, 0.0035, 0.4392], ["In", 0.7003, 0.2632, 0.455], ["In", 0.5015, 0.4874, 0.4385], ["In", 0.7223, 0.7356, 0.4466], ["As", 0.1232, 0.3684, 0.4027], ["As", 0.3844, 0.12, 0.3934], ["As", 0.1148, 0.8728, 0.3893], ["As", 0.3651, 0.631, 0.3999], ["As", 0.625, 0.3688, 0.3936], ["As", 0.8576, 0.1435, 0.3985], ["As", 0.6322, 0.8715, 0.3971], ["As", 0.8683, 0.6232, 0.4002], ["In", 0.9983, 0.2512, 0.3533], ["In", 0.2521, 0.001, 0.35], ["In", 0.9869, 0.7384, 0.3504], ["In", 0.2454, 0.499, 0.3549], ["In", 0.5006, 0.2503, 0.3491], ["In", 0.7554, 0.0039, 0.3524], ["In", 0.495, 0.7472, 0.3537], ["In", 0.7525, 0.5, 0.3518], ["As", 0.125, 0.125, 0.3075], ["As", 0.375, 0.375, 0.3075], ["As", 0.125, 0.625, 0.3075], ["As", 0.375, 0.875, 0.3075], ["As", 0.625, 0.125, 0.3075], ["As", 0.875, 0.375, 0.3075], ["As", 0.625, 0.625, 0.3075], ["As", 0.875, 0.875, 0.3075], ["In", 0.0, 0.0, 0.2636], ["In", 0.25, 0.25, 0.2636], ["In", 0.0, 0.5, 0.2636], ["In", 0.25, 0.75, 0.2636], ["In", 0.5, 0.0, 0.2636], ["In", 0.75, 0.25, 0.2636], ["In", 0.5, 0.5, 0.2636], ["In", 0.75, 0.75, 0.2636], ["As", 0.125, 0.375, 0.2197], ["As", 0.375, 0.125, 0.2197], ["As", 0.125, 0.875, 0.2197], ["As", 0.375, 0.625, 0.2197], ["As", 0.625, 0.375, 0.2197], ["As", 0.875, 0.125, 0.2197], ["As", 0.625, 0.875, 0.2197], ["As", 0.875, 0.625, 0.2197], ["In", 0.0, 0.25, 0.1757], ["In", 0.25, 0.0, 0.1757], ["In", 0.0, 0.75, 0.1757], ["In", 0.25, 0.5, 0.1757], ["In", 0.5, 0.25, 0.1757], ["In", 0.75, 0.0, 0.1757], ["In", 0.5, 0.75, 0.1757], ["In", 0.75, 0.5, 0.1757], ["As", 0.125, 0.125, 0.1318], ["As", 0.375, 0.375, 0.1318], ["As", 0.125, 0.625, 0.1318], ["As", 0.375, 0.875, 0.1318], ["As", 0.625, 0.125, 0.1318], ["As", 0.875, 0.375, 0.1318], ["As", 0.625, 0.625, 0.1318], ["As", 0.875, 0.875, 0.1318], ["In", 0.0016, 0.997, 0.0869], ["In", 0.2482, 0.2532, 0.0889], ["In", 0.9982, 0.5088, 0.0866], ["In", 0.2518, 0.7445, 0.0849], ["In", 0.5015, 0.9982, 0.088], ["In", 0.741, 0.2594, 0.0887], ["In", 0.5023, 0.4991, 0.0832], ["In", 0.748, 0.7486, 0.0879], ["As", 0.1263, 0.3793, 0.0448], ["As", 0.3881, 0.1386, 0.0463], ["As", 0.116, 0.8685, 0.0384], ["As", 0.3625, 0.612, 0.0377], ["As", 0.6264, 0.3662, 0.0378], ["As", 0.8686, 0.1306, 0.0494], ["As", 0.6323, 0.88, 0.0435], ["As", 0.8645, 0.6242, 0.0393], ["In", 0.9859, 0.2584, 0.0051], ["In", 0.236, 0.0352, 0.0111], ["In", 0.9358, 0.7896, 0.9966], ["In", 0.2812, 0.4178, 0.9933], ["In", 0.5013, 0.2242, 0.9856], ["In", 0.7369, 0.0353, 0.0013], ["In", 0.4981, 0.7527, 0.006], ["In", 0.7908, 0.4541, 0.9953], ["Mg", 0.1522, 0.2937, 0.7643], ["O", 0.1923, 0.8721, 0.6501], ["O", 0.8408, 0.1613, 0.8263], ["O", 0.9447, 0.0008, 0.7767], ["Mg", 0.1162, 0.2565, 0.5807], ["O", 0.0647, 0.1107, 0.8425], ["Mg", 0.3204, 0.8153, 0.8594], ["Mg", 0.1278, 0.8933, 0.5946], ["O", 0.2578, 0.7446, 0.9094], ["O", 0.1773, 0.9929, 0.5512], ["O", 0.6541, 0.3254, 0.7902], ["Mg", 0.9516, 0.0744, 0.6336], ["Mg", 0.2251, 0.71, 0.6347], ["O", 0.608, 0.1161, 0.4749], ["Mg", 0.8759, 0.7915, 0.6108], ["Sc", 0.5155, 0.1372, 0.5259], ["Mg", 0.8235, 0.7934, 0.7031], ["Sc", 0.6895, 0.7105, 0.5611], ["O", 0.4216, 0.9558, 0.714], ["O", 0.0015, 0.3336, 0.7877], ["N", 0.6383, 0.0785, 0.5614], ["O", 0.0986, 0.1288, 0.9919], ["N", 0.3129, 0.7113, 0.8132], ["Sc", 0.2859, 0.998, 0.5017], ["O", 0.8942, 0.9754, 0.8769], ["Mg", 0.058, 0.4986, 0.7808], ["O", 0.5448, 0.7926, 0.5349], ["Mg", 0.4117, 0.2986, 0.5952], ["O", 0.6063, 0.6992, 0.6086], ["Mg", 0.5524, 0.9342, 0.9425], ["O", 0.2314, 0.2508, 0.8109], ["N", 0.7758, 0.7024, 0.5013], ["Mg", 0.2338, 0.8205, 0.7771], ["Mg", 0.2269, 0.0632, 0.826], ["O", 0.4779, 0.2888, 0.54], ["Mg", 0.736, 0.1856, 0.6761], ["O", 0.7362, 0.6847, 0.8706], ["O", 0.8363, 0.8204, 0.8042], ["O", 0.0622, 0.1779, 0.7441], ["Mg", 0.1355, 0.2533, 0.8574], ["O", 0.4211, 0.3509, 0.7825], ["O", 0.7541, 0.2102, 0.8982], ["Mg", 0.1559, 0.6719, 0.8265], ["O", 0.4267, 0.5541, 0.9182], ["N", 0.774, 0.6317, 0.7053], ["Mg", 0.1303, 0.4707, 0.7002], ["O", 0.3287, 0.6445, 0.5143], ["Mg", 0.5264, 0.5627, 0.602], ["Mg", 0.6993, 0.216, 0.595], ["Mg", 0.9192, 0.6318, 0.5264], ["Mg", 0.6845, 0.8516, 0.7794], ["O", 0.8362, 0.2018, 0.6315], ["Mg", 0.0603, 0.938, 0.5121], ["Mg", 0.2676, 0.5203, 0.4825], ["O", 0.0265, 0.1121, 0.92], ["O", 0.0449, 0.3327, 0.6881], ["O", 0.7612, 0.4, 0.8586], ["O", 0.8943, 0.0012, 0.509], ["O", 0.2464, 0.9575, 0.8733], ["Mg", 0.7486, 0.4589, 0.683], ["Mg", 0.5263, 0.9286, 0.5629], ["O", 0.0775, 0.8835, 0.933], ["O", 0.425, 0.8438, 0.9595], ["Mg", 0.7891, 0.3686, 0.9146], ["Mg", 0.0309, 0.8746, 0.6662], ["O", 0.4022, 0.4577, 0.5953], ["Mg", 0.1038, 0.1736, 0.6845], ["O", 0.832, 0.4108, 0.7325], ["O", 0.9372, 0.4739, 0.4994], ["O", 0.1394, 0.6122, 0.4658], ["O", 0.3772, 0.6571, 0.6228], ["Sc", 0.305, 0.9816, 0.6716], ["O", 0.8806, 0.4741, 0.6453], ["Mg", 0.0717, 0.4322, 0.5369], ["O", 0.207, 0.9756, 0.7775], ["O", 0.5417, 0.5484, 0.8337], ["O", 0.0009, 0.791, 0.5235], ["O", 0.4805, 0.7704, 0.8708], ["O", 0.1892, 0.3389, 0.9468], ["Sc", 0.0785, 0.7134, 0.9162], ["O", 0.0185, 0.271, 0.5337], ["Mg", 0.0732, 0.9888, 0.8835], ["Mg", 0.3398, 0.3207, 0.9145], ["N", 0.9028, 0.3569, 0.9633], ["Mg", 0.9257, 0.599, 0.6813], ["Mg", 0.9728, 0.1497, 0.502], ["O", 0.2685, 0.039, 0.9518], ["Sc", 0.6248, 0.9093, 0.6859], ["O", 0.5574, 0.1882, 0.8493], ["Sc", 0.5939, 0.1434, 0.9083], ["Sc", 0.4032, 0.2454, 0.8245], ["Mg", 0.6335, 0.8289, 0.8695], ["Mg", 0.2668, 0.4195, 0.8112], ["Mg", 0.3127, 0.5479, 0.5618], ["Sc", 0.9161, 0.1639, 0.8826], ["O", 0.6455, 0.4055, 0.4848], ["Mg", 0.9841, 0.1557, 0.7947], ["O", 0.2726, 0.7423, 0.7291], ["O", 0.0335, 0.7124, 0.863], ["O", 0.9921, 0.3281, 0.8775], ["O", 0.6606, 0.0563, 0.6574], ["O", 0.092, 0.746, 0.782], ["O", 0.5084, 0.0036, 0.8922], ["Mg", 0.9684, 0.8399, 0.7727], ["O", 0.9871, 0.7045, 0.6438], ["Sc", 0.4535, 0.744, 0.4951], ["Mg", 0.0234, 0.5378, 0.8638], ["O", 0.5358, 0.919, 0.6191], ["Sc", 0.7031, 0.2563, 0.8381], ["Mg", 0.526, 0.0319, 0.8354], ["O", 0.6843, 0.8485, 0.9228], ["Mg", 0.8418, 0.8886, 0.9223], ["Mg", 0.7011, 0.9504, 0.6108], ["O", 0.0404, 0.4029, 0.5947], ["O", 0.9809, 0.8146, 0.7168], ["Mg", 0.0184, 0.0123, 0.9637], ["Mg", 0.291, 0.0802, 0.5806], ["O", 0.3927, 0.0811, 0.8069], ["N", 0.218, 0.4535, 0.7527], ["O", 0.4121, 0.9047, 0.4732], ["Mg", 0.7181, 0.5473, 0.8366], ["Mg", 0.9045, 0.3849, 0.8289], ["Sc", 0.5527, 0.4597, 0.7856], ["Mg", 0.3371, 0.0432, 0.7521], ["Mg", 0.6058, 0.3857, 0.5401], ["O", 0.1887, 0.7512, 0.5811], ["Mg", 0.8826, 0.7042, 0.8392], ["Mg", 0.043, 0.4019, 0.932], ["O", 0.7685, 0.8566, 0.5714], ["O", 0.1992, 0.8487, 0.4899], ["N", 0.845, 0.6286, 0.5807], ["O", 0.2517, 0.1925, 0.8897], ["O", 0.4017, 0.401, 0.6776], ["Mg", 0.6749, 0.5599, 0.4995], ["Mg", 0.1026, 0.7049, 0.7268], ["O", 0.2287, 0.0822, 0.7066], ["Mg", 0.4346, 0.7981, 0.7266], ["O", 0.0654, 0.1854, 0.6278], ["O", 0.0642, 0.5878, 0.5504], ["Sc", 0.8354, 0.5548, 0.757], ["Mg", 0.8651, 0.3408, 0.5268], ["Mg", 0.7227, 0.2973, 0.7427], ["Sc", 0.4246, 0.7114, 0.9221], ["O", 0.8199, 0.18, 0.7257], ["Mg", 0.0979, 0.0252, 0.7386], ["Mg", 0.6031, 0.6522, 0.7352], ["O", 0.9786, 0.9251, 0.6141], ["Mg", 0.3188, 0.2994, 0.524], ["O", 0.5492, 0.772, 0.7731], ["Mg", 0.2435, 0.8924, 0.9318], ["O", 0.8856, 0.7344, 0.9406], ["Mg", 0.4797, 0.697, 0.8163], ["O", 0.232, 0.4356, 0.5277], ["Mg", 0.6756, 0.6761, 0.6579], ["Mg", 0.5469, 0.366, 0.6586], ["Sc", 0.1495, 0.7157, 0.5292], ["O", 0.6641, 0.9459, 0.8274], ["O", 0.3604, 0.0708, 0.6301], ["Mg", 0.3736, 0.4148, 0.7312], ["O", 0.8195, 0.2157, 0.4944], ["O", 0.5625, 0.6346, 0.4659], ["O", 0.7599, 0.8399, 0.6532], ["O", 0.7077, 0.4972, 0.9414], ["N", 0.9054, 0.5495, 0.8163], ["Sc", 0.9606, 0.3258, 0.637], ["N", 0.5536, 0.758, 0.689], ["O", 0.1835, 0.5635, 0.6579], ["O", 0.6833, 0.563, 0.778], ["O", 0.1463, 0.5122, 0.83], ["O", 0.5742, 0.668, 0.9593], ["O", 0.7419, 0.9148, 0.7306], ["Sc", 0.7255, 0.6758, 0.9289], ["Mg", 0.4858, 0.77, 0.6343], ["N", 0.4303, 0.3786, 0.9702], ["Mg", 0.3344, 0.5119, 0.6461], ["O", 0.5484, 0.2464, 0.6199], ["O", 0.6607, 0.3204, 0.6928], ["Mg", 0.8668, 0.0295, 0.7263], ["Mg", 0.1689, 0.174, 0.9399], ["Mg", 0.356, 0.0771, 0.9045], ["O", 0.748, 0.3494, 0.5667], ["O", 0.4046, 0.0232, 0.5434], ["O", 0.3185, 0.1663, 0.4884], ["Mg", 0.4275, 0.512, 0.8675], ["O", 0.2733, 0.236, 0.5739], ["O", 0.3579, 0.3777, 0.8593], ["O", 0.8746, 0.9454, 0.9752], ["Sc", 0.992, 0.5735, 0.6042], ["O", 0.0915, 0.0627, 0.4752], ["Mg", 0.5378, 0.5045, 0.9546], ["Mg", 0.7509, 0.0786, 0.5165], ["O", 0.4618, 0.5531, 0.7489], ["O", 0.62, 0.5429, 0.5528], ["Mg", 0.9443, 0.2944, 0.7318], ["Mg", 0.5208, 0.0861, 0.6288], ["Mg", 0.3111, 0.6116, 0.7603], ["Sc", 0.8325, 0.9826, 0.8241], ["O", 0.0145, 0.5667, 0.7278], ["O", 0.364, 0.4035, 0.4613], ["O", 0.6392, 0.4972, 0.6399], ["Mg", 0.8527, 0.8506, 0.524], ["N", 0.6091, 0.0866, 0.9663], ["O", 0.0556, 0.5542, 0.9185], ["Mg", 0.7545, 0.4917, 0.5975], ["O", 0.4535, 0.2043, 0.9233], ["O", 0.995, 0.0299, 0.6884]]}, "definitions": "The barrier for holes is the channel's valence edge less the insulator's, and that for electrons is the insulator's conduction edge less the channel's. By our own rule, the glass's valence edge passes over one filled level for every 20 anions, which in oxides usually puts it 0.2 to 0.7 eV under the highest, and with nitrogen can put it further. Its conduction edge passes over up to as many empty levels that are spread over fewer than ten atoms.", "run_times": ["r²SCAN and HSE06 on the channel's crystal in our DFT code (8 atoms): 52 s on 16 vCPUs (AMD EPYC).", "melt, quench and vibrations of the glass with PET-MAD, 6 runs (123 atoms): 1,158 to 2,441 s each on 4 vCPUs (AMD EPYC, Intel Xeon).", "r²SCAN relaxation of the glass in our DFT code, 6 runs (123 atoms): 142 to 513 s each on 16 vCPUs (Intel Xeon).", "levels of the glass in our DFT code, once with HSE06 and twice with dielectric-dependent PBE0, 6 runs (123 atoms): 346 to 583 s each on 16 vCPUs (AMD EPYC).", "melt and quench of the insulator on the channel with PET-MAD, 10 runs (294 atoms): 1,305 to 1,691 s each on 16 vCPUs (AMD EPYC).", "r²SCAN relaxation of the stack in our DFT code, 10 runs (294 atoms): 395 to 929 s each on 16 vCPUs (AMD EPYC, Intel Xeon)."]}